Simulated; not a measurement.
{"material": "amorphous Tm₀.₇Sr₀.₃O₁.₃₅ on GaN", "family": "amorphous insulators on GaN and silicon carbide", "design": {"channel": "GaN", "host": "Tm", "guest": "Sr", "share": 0.3, "nitrogen": 0}, "what": "one periodic stack of amorphous Tm₀.₇Sr₀.₃O₁.₃₅ and GaN(0001), with two interfaces", "formula": "Ga120Sr13Tm30H18N120O67", "method": "Quenched from the melt with the learned potential PET-MAD, and partly relaxed in r²SCAN (our DFT code) with the channel's inner planes held. The barriers use this stack's line-up, HSE06 edges for the channel, and dielectric-dependent PBE0 edges for the vibrating glass. The channel is two mirrored halves, whose backs are capped with hydrogen and face each other across a gap.", "check_against_measurements": {"summary": "Barriers for holes were compared with 18 photoemission values from three groups, mostly of simple oxides on GaN. A change of insulator within one group's values was 0.63 eV off, against 1.03 eV for predicting no change, but among the metal oxides alone it was hardly better than predicting no change. Barriers for electrons failed the same check (1.6 eV off, no better than no change), and oxynitrides, the interface's own dipole and the other properties are unchecked.", "properties": {"barrier for holes": {"bar": "missed, with an error in a change of 0.63 eV, where 0.5 was allowed and predicting no change gives 1.03", "least_change_taken_as_resolved": "0.65 eV"}}, "failed": {"barrier for electrons": "an error in a change of 1.63 eV, against a bar of 0.50 and 1.60 for predicting no change"}}, "caveats": ["The learned potential treated Tm as Lu. DFT has Tm with its 4f shell in the core, so the edges leave out any 4f levels.", "The hybrid's gaps of these glasses can miss those of real films by about 2 eV either way. Silica's is 9.9 eV against a measured 8.9 (Afanas'ev and Stesmans, 2000), and MgO's barriers on GaN are 2.3 eV for holes and 0.1 for electrons, against a measured 1.2 and 2.8 (Supardan and colleagues, 2019)."], "caution": "Some of these results are doubtful; see the notes after them.", "quench_ps": 13.8, "barriers_ev": {"electrons": 1.734, "holes": 0.402}, "r2scan_gap_at_one_k_point_ev": 1.795, "largest_force_left_ev_angstrom": 0.103, "structure_from_learned_potential": {"lattice_angstrom": [[9.567, 5.524, 0.0], [-9.567, 5.524, 0.0], [0.0, 0.0, 47.73]], "sites_fractional": [["Ga", 0.0, 0.4991, 0.5877], ["Ga", 0.1636, 0.8302, 0.5859], ["Ga", 0.9949, 0.0028, 0.5893], ["Ga", 0.1711, 0.3366, 0.5891], ["Ga", 0.3362, 0.6658, 0.5884], ["Ga", 0.3332, 0.1673, 0.5862], ["Ga", 0.503, 0.5015, 0.5903], ["Ga", 0.6656, 0.8335, 0.5886], ["Ga", 0.5005, 0.0002, 0.5883], ["Ga", 0.6713, 0.3338, 0.5887], ["Ga", 0.8362, 0.6684, 0.5876], ["Ga", 0.8351, 0.1652, 0.5769], ["N", 0.1682, 0.6637, 0.5741], ["N", 0.3344, 0.9998, 0.5742], ["N", 0.1653, 0.1676, 0.5746], ["N", 0.337, 0.5004, 0.5748], ["N", 0.4997, 0.8342, 0.5747], ["N", 0.5038, 0.3348, 0.5755], ["N", 0.6671, 0.6674, 0.5749], ["N", 0.8296, 0.9956, 0.5727], ["N", 0.6664, 0.1657, 0.5737], ["N", 0.8348, 0.5, 0.574], ["N", 0.9998, 0.8385, 0.5745], ["N", 0.0036, 0.3336, 0.574], ["Ga", 0.1675, 0.6663, 0.5334], ["Ga", 0.3334, 0.9999, 0.5333], ["Ga", 0.166, 0.1667, 0.5337], ["Ga", 0.3347, 0.5004, 0.5339], ["Ga", 0.4999, 0.8332, 0.5338], ["Ga", 0.5008, 0.3346, 0.534], ["Ga", 0.6662, 0.6661, 0.534], ["Ga", 0.8329, 0.996, 0.5319], ["Ga", 0.6635, 0.1666, 0.5322], ["Ga", 0.8335, 0.5002, 0.5335], ["Ga", 0.9997, 0.834, 0.5336], ["Ga", 0.0039, 0.3367, 0.5323], ["N", 0.0, 0.5, 0.52], ["N", 0.1667, 0.8333, 0.52], ["N", 0.0, 0.0, 0.52], ["N", 0.1667, 0.3333, 0.52], ["N", 0.3333, 0.6667, 0.52], ["N", 0.3333, 0.1667, 0.52], ["N", 0.5, 0.5, 0.52], ["N", 0.6667, 0.8333, 0.52], ["N", 0.5, 0.0, 0.52], ["N", 0.6667, 0.3333, 0.52], ["N", 0.8333, 0.6667, 0.52], ["N", 0.8333, 0.1667, 0.52], ["Ga", 0.0, 0.5, 0.479], ["Ga", 0.1667, 0.8333, 0.479], ["Ga", 0.0, 0.0, 0.479], ["Ga", 0.1667, 0.3333, 0.479], ["Ga", 0.3333, 0.6667, 0.479], ["Ga", 0.3333, 0.1667, 0.479], ["Ga", 0.5, 0.5, 0.479], ["Ga", 0.6667, 0.8333, 0.479], ["Ga", 0.5, 0.0, 0.479], ["Ga", 0.6667, 0.3333, 0.479], ["Ga", 0.8333, 0.6667, 0.479], ["Ga", 0.8333, 0.1667, 0.479], ["N", 0.1667, 0.6667, 0.4656], ["N", 0.3333, 1.0, 0.4656], ["N", 0.1667, 0.1667, 0.4656], ["N", 0.3333, 0.5, 0.4656], ["N", 0.5, 0.8333, 0.4656], ["N", 0.5, 0.3333, 0.4656], ["N", 0.6667, 0.6667, 0.4656], ["N", 0.8333, 1.0, 0.4656], ["N", 0.6667, 0.1667, 0.4656], ["N", 0.8333, 0.5, 0.4656], ["N", 0.0, 0.8333, 0.4656], ["N", 1.0, 0.3333, 0.4656], ["Ga", 0.1667, 0.6667, 0.4246], ["Ga", 0.3333, 1.0, 0.4246], ["Ga", 0.1667, 0.1667, 0.4246], ["Ga", 0.3333, 0.5, 0.4246], ["Ga", 0.5, 0.8333, 0.4246], ["Ga", 0.5, 0.3333, 0.4246], ["Ga", 0.6667, 0.6667, 0.4246], ["Ga", 0.8333, 1.0, 0.4246], ["Ga", 0.6667, 0.1667, 0.4246], ["Ga", 0.8333, 0.5, 0.4246], ["Ga", 0.0, 0.8333, 0.4246], ["Ga", 1.0, 0.3333, 0.4246], ["N", 0.0, 0.5, 0.4112], ["N", 0.1667, 0.8333, 0.4112], ["N", 0.0, 0.0, 0.4112], ["N", 0.1667, 0.3333, 0.4112], ["N", 0.3333, 0.6667, 0.4112], ["N", 0.3333, 0.1667, 0.4112], ["N", 0.5, 0.5, 0.4112], ["N", 0.6667, 0.8333, 0.4112], ["N", 0.5, 0.0, 0.4112], ["N", 0.6667, 0.3333, 0.4112], ["N", 0.8333, 0.6667, 0.4112], ["N", 0.8333, 0.1667, 0.4112], ["Ga", 0.0, 0.5, 0.3702], ["Ga", 0.1667, 0.8333, 0.3702], ["Ga", 0.0, 0.0, 0.3702], ["Ga", 0.1667, 0.3333, 0.3702], ["Ga", 0.3333, 0.6667, 0.3702], ["Ga", 0.3333, 0.1667, 0.3702], ["Ga", 0.5, 0.5, 0.3702], ["Ga", 0.6667, 0.8333, 0.3702], ["Ga", 0.5, 0.0, 0.3702], ["Ga", 0.6667, 0.3333, 0.3702], ["Ga", 0.8333, 0.6667, 0.3702], ["Ga", 0.8333, 0.1667, 0.3702], ["N", 0.1667, 0.6667, 0.3568], ["N", 0.3333, 1.0, 0.3568], ["N", 0.1667, 0.1667, 0.3568], ["N", 0.3333, 0.5, 0.3568], ["N", 0.5, 0.8333, 0.3568], ["N", 0.5, 0.3333, 0.3568], ["N", 0.6667, 0.6667, 0.3568], ["N", 0.8333, 1.0, 0.3568], ["N", 0.6667, 0.1667, 0.3568], ["N", 0.8333, 0.5, 0.3568], ["N", 0.0, 0.8333, 0.3568], ["N", 1.0, 0.3333, 0.3568], ["H", 0.3333, 1.0, 0.3354], ["H", 0.1667, 0.1667, 0.3354], ["H", 0.3333, 0.5, 0.3354], ["H", 0.5, 0.8333, 0.3354], ["H", 0.6667, 0.6667, 0.3354], ["H", 0.6667, 0.1667, 0.3354], ["H", 0.8333, 0.5, 0.3354], ["H", 0.0, 0.8333, 0.3354], ["H", 1.0, 0.3333, 0.3354], ["Ga", 0.9996, 0.4964, 0.9993], ["Ga", 0.1722, 0.8423, 0.9993], ["Ga", 0.0002, 0.0084, 0.9987], ["Ga", 0.1699, 0.3371, 0.0012], ["Ga", 0.3368, 0.6687, 0.009], ["Ga", 0.3324, 0.1701, 0.001], ["Ga", 0.5098, 0.5091, 0.9985], ["Ga", 0.6695, 0.8377, 0.9984], ["Ga", 0.4972, 0.0029, 0.9995], ["Ga", 0.6661, 0.3341, 0.0079], ["Ga", 0.8356, 0.6668, 0.9974], ["Ga", 0.8327, 0.1695, 0.0005], ["N", 0.1671, 0.6689, 0.0126], ["N", 0.3349, 0.0047, 0.0144], ["N", 0.1673, 0.1701, 0.0143], ["N", 0.341, 0.5035, 0.0144], ["N", 0.5027, 0.8383, 0.0137], ["N", 0.5017, 0.3398, 0.014], ["N", 0.6736, 0.6733, 0.0126], ["N", 0.8313, 0.0024, 0.0135], ["N", 0.664, 0.1662, 0.0145], ["N", 0.8355, 0.5016, 0.0133], ["N", 0.0011, 0.8358, 0.0119], ["N", 0.0013, 0.3345, 0.0142], ["Ga", 0.1645, 0.6673, 0.055], ["Ga", 0.3334, 0.0005, 0.0546], ["Ga", 0.1658, 0.166, 0.0546], ["Ga", 0.3343, 0.498, 0.0556], ["Ga", 0.5034, 0.8365, 0.0553], ["Ga", 0.4983, 0.3341, 0.0553], ["Ga", 0.6682, 0.668, 0.0536], ["Ga", 0.8336, 0.0, 0.0541], ["Ga", 0.6666, 0.165, 0.0555], ["Ga", 0.8354, 0.5026, 0.055], ["Ga", 0.9998, 0.8341, 0.0533], ["Ga", 0.0, 0.3331, 0.0546], ["N", 0.0, 0.5, 0.0678], ["N", 0.1667, 0.8333, 0.0678], ["N", 0.0, 0.0, 0.0678], ["N", 0.1667, 0.3333, 0.0678], ["N", 0.3333, 0.6667, 0.0678], ["N", 0.3333, 0.1667, 0.0678], ["N", 0.5, 0.5, 0.0678], ["N", 0.6667, 0.8333, 0.0678], ["N", 0.5, 0.0, 0.0678], ["N", 0.6667, 0.3333, 0.0678], ["N", 0.8333, 0.6667, 0.0678], ["N", 0.8333, 0.1667, 0.0678], ["Ga", 0.0, 0.5, 0.1088], ["Ga", 0.1667, 0.8333, 0.1088], ["Ga", 0.0, 0.0, 0.1088], ["Ga", 0.1667, 0.3333, 0.1088], ["Ga", 0.3333, 0.6667, 0.1088], ["Ga", 0.3333, 0.1667, 0.1088], ["Ga", 0.5, 0.5, 0.1088], ["Ga", 0.6667, 0.8333, 0.1088], ["Ga", 0.5, 0.0, 0.1088], ["Ga", 0.6667, 0.3333, 0.1088], ["Ga", 0.8333, 0.6667, 0.1088], ["Ga", 0.8333, 0.1667, 0.1088], ["N", 0.1667, 0.6667, 0.1222], ["N", 0.3333, 1.0, 0.1222], ["N", 0.1667, 0.1667, 0.1222], ["N", 0.3333, 0.5, 0.1222], ["N", 0.5, 0.8333, 0.1222], ["N", 0.5, 0.3333, 0.1222], ["N", 0.6667, 0.6667, 0.1222], ["N", 0.8333, 1.0, 0.1222], ["N", 0.6667, 0.1667, 0.1222], ["N", 0.8333, 0.5, 0.1222], ["N", 0.0, 0.8333, 0.1222], ["N", 1.0, 0.3333, 0.1222], ["Ga", 0.1667, 0.6667, 0.1632], ["Ga", 0.3333, 1.0, 0.1632], ["Ga", 0.1667, 0.1667, 0.1632], ["Ga", 0.3333, 0.5, 0.1632], ["Ga", 0.5, 0.8333, 0.1632], ["Ga", 0.5, 0.3333, 0.1632], ["Ga", 0.6667, 0.6667, 0.1632], ["Ga", 0.8333, 1.0, 0.1632], ["Ga", 0.6667, 0.1667, 0.1632], ["Ga", 0.8333, 0.5, 0.1632], ["Ga", 0.0, 0.8333, 0.1632], ["Ga", 1.0, 0.3333, 0.1632], ["N", 0.0, 0.5, 0.1767], ["N", 0.1667, 0.8333, 0.1767], ["N", 0.0, 0.0, 0.1767], ["N", 0.1667, 0.3333, 0.1767], ["N", 0.3333, 0.6667, 0.1767], ["N", 0.3333, 0.1667, 0.1767], ["N", 0.5, 0.5, 0.1767], ["N", 0.6667, 0.8333, 0.1767], ["N", 0.5, 0.0, 0.1767], ["N", 0.6667, 0.3333, 0.1767], ["N", 0.8333, 0.6667, 0.1767], ["N", 0.8333, 0.1667, 0.1767], ["Ga", 0.0, 0.5, 0.2177], ["Ga", 0.1667, 0.8333, 0.2177], ["Ga", 0.0, 0.0, 0.2177], ["Ga", 0.1667, 0.3333, 0.2177], ["Ga", 0.3333, 0.6667, 0.2177], ["Ga", 0.3333, 0.1667, 0.2177], ["Ga", 0.5, 0.5, 0.2177], ["Ga", 0.6667, 0.8333, 0.2177], ["Ga", 0.5, 0.0, 0.2177], ["Ga", 0.6667, 0.3333, 0.2177], ["Ga", 0.8333, 0.6667, 0.2177], ["Ga", 0.8333, 0.1667, 0.2177], ["N", 0.1667, 0.6667, 0.2311], ["N", 0.3333, 1.0, 0.2311], ["N", 0.1667, 0.1667, 0.2311], ["N", 0.3333, 0.5, 0.2311], ["N", 0.5, 0.8333, 0.2311], ["N", 0.5, 0.3333, 0.2311], ["N", 0.6667, 0.6667, 0.2311], ["N", 0.8333, 1.0, 0.2311], ["N", 0.6667, 0.1667, 0.2311], ["N", 0.8333, 0.5, 0.2311], ["N", 0.0, 0.8333, 0.2311], ["N", 1.0, 0.3333, 0.2311], ["H", 0.3333, 1.0, 0.2524], ["H", 0.1667, 0.1667, 0.2524], ["H", 0.3333, 0.5, 0.2524], ["H", 0.5, 0.8333, 0.2524], ["H", 0.6667, 0.6667, 0.2524], ["H", 0.6667, 0.1667, 0.2524], ["H", 0.8333, 0.5, 0.2524], ["H", 0.0, 0.8333, 0.2524], ["H", 1.0, 0.3333, 0.2524], ["O", 0.2469, 0.349, 0.8554], ["O", 0.0114, 0.146, 0.8039], ["O", 0.3083, 0.3097, 0.6777], ["Tm", 0.1563, 0.1608, 0.6465], ["O", 0.7591, 0.8118, 0.7952], ["O", 0.8368, 0.6612, 0.6256], ["O", 0.8583, 0.7269, 0.8484], ["O", 0.7872, 0.4328, 0.8194], ["O", 0.6915, 0.3166, 0.6264], ["O", 0.1714, 0.277, 0.9094], ["Tm", 0.2447, 0.1743, 0.8779], ["Tm", 0.6745, 0.8537, 0.709], ["O", 0.1786, 0.0148, 0.6756], ["O", 0.6333, 0.1397, 0.8507], ["Tm", 0.9064, 0.9386, 0.8246], ["Tm", 0.5667, 0.9423, 0.8669], ["Sr", 0.8209, 0.2207, 0.8189], ["Sr", 0.794, 0.1726, 0.6465], ["O", 0.1853, 0.3476, 0.6276], ["Tm", 0.0149, 0.4974, 0.7066], ["O", 0.3193, 0.1554, 0.6251], ["O", 0.9568, 0.359, 0.7416], ["Sr", 0.9118, 0.5075, 0.7742], ["O", 0.422, 0.2522, 0.9088], ["Tm", 0.2728, 0.1665, 0.7124], ["Tm", 0.3393, 0.4973, 0.6575], ["O", 0.7681, 0.0069, 0.7401], ["O", 0.3977, 0.4462, 0.7948], ["O", 0.1273, 0.4828, 0.8096], ["Tm", 0.0446, 0.8244, 0.878], ["O", 0.0048, 0.4897, 0.9615], ["O", 0.0386, 0.7026, 0.914], ["Tm", 0.2014, 0.343, 0.8139], ["O", 0.8499, 0.8045, 0.9096], ["O", 0.7631, 0.9728, 0.8483], ["Tm", 0.6934, 0.686, 0.6507], ["O", 0.4837, 0.2319, 0.7173], ["O", 0.523, 0.0522, 0.9045], ["O", 0.325, 0.8345, 0.6723], ["Tm", 0.3517, 0.3596, 0.9385], ["O", 0.6306, 0.8615, 0.9024], ["Sr", 0.2204, 0.6687, 0.9386], ["O", 0.3464, 0.6638, 0.6275], ["Tm", 0.0322, 0.822, 0.6983], ["O", 0.6235, 0.1181, 0.7889], ["Tm", 0.0059, 0.2803, 0.9374], ["Tm", 0.2085, 0.7021, 0.8162], ["Sr", 0.3211, 0.5491, 0.755], ["O", 0.9989, 0.4841, 0.6258], ["O", 0.8373, 0.3449, 0.6827], ["Tm", 0.8779, 0.5494, 0.8536], ["O", 0.6847, 0.5164, 0.6744], ["O", 0.1942, 0.8599, 0.961], ["Sr", 0.0064, 0.1706, 0.7522], ["O", 0.8274, 0.7967, 0.6987], ["O", 0.3969, 0.5667, 0.914], ["Tm", 0.0095, 0.857, 0.9413], ["O", 0.0373, 0.6841, 0.7321], ["O", 0.0565, 0.4578, 0.91], ["O", 0.1918, 0.366, 0.9638], ["O", 0.2642, 0.3031, 0.7418], ["O", 0.1791, 0.9855, 0.9079], ["Tm", 0.3625, 0.0563, 0.9343], ["Sr", 0.7008, 0.1823, 0.7218], ["Tm", 0.2023, 0.8616, 0.7618], ["O", 0.5276, 0.6841, 0.677], ["Tm", 0.6624, 0.0203, 0.9356], ["O", 0.1632, 0.8135, 0.624], ["O", 0.8496, 0.1322, 0.9098], ["O", 0.3214, 0.0481, 0.7856], ["Tm", 0.8551, 0.9752, 0.8882], ["O", 0.6462, 0.8394, 0.9602], ["Sr", 0.6472, 0.5715, 0.8091], ["O", 0.402, 0.1739, 0.851], ["Sr", 0.4533, 0.2822, 0.7693], ["O", 0.7611, 0.4338, 0.8904], ["Sr", 0.5906, 0.8836, 0.7779], ["O", 0.5115, 0.5078, 0.6293], ["O", 0.1871, 0.5214, 0.6827], ["Tm", 0.8398, 0.4981, 0.6505], ["O", 0.3197, 0.7601, 0.7744], ["Tm", 0.8878, 0.5157, 0.9277], ["O", 0.8461, 0.6522, 0.959], ["O", 0.97, 0.0388, 0.6257], ["Sr", 0.5134, 0.3023, 0.6578], ["Sr", 0.8507, 0.7743, 0.7543], ["O", 0.6577, 0.0039, 0.6824], ["O", 0.0094, 0.6461, 0.6757], ["Tm", 0.5718, 0.24, 0.8807], ["Tm", 0.2227, 0.4602, 0.8878], ["O", 0.1136, 0.9696, 0.7341], ["O", 0.4114, 0.8639, 0.8346], ["O", 0.5584, 0.7031, 0.7399], ["O", 0.0406, 0.0114, 0.8629], ["Tm", 0.6254, 0.6974, 0.9287], ["O", 0.5277, 0.5234, 0.9604], ["O", 0.4929, 0.0051, 0.9616], ["O", 0.098, 0.6875, 0.8551], ["O", 0.8161, 0.1827, 0.963], ["Tm", 0.5096, 0.8481, 0.6536], ["Tm", 0.1675, 0.6489, 0.6497], ["Tm", 0.4584, 0.0667, 0.8184], ["O", 0.7028, 0.5216, 0.7617], ["O", 0.3485, 0.1926, 0.9635], ["O", 0.6676, 0.8441, 0.6268], ["Tm", 0.3079, 0.9742, 0.6464], ["Sr", 0.5818, 0.5088, 0.7178], ["O", 0.5056, 0.0111, 0.6274], ["O", 0.0643, 0.7455, 0.7933], ["O", 0.9969, 0.0209, 0.9611]]}, "structure_after_r2scan": {"lattice_angstrom": [[9.567, 5.524, 0.0], [-9.567, 5.524, 0.0], [0.0, 0.0, 47.73]], "sites_fractional": [["Ga", 0.9962, 0.4964, 0.5875], ["Ga", 0.1606, 0.8276, 0.5859], ["Ga", 0.9915, 0.0006, 0.5888], ["Ga", 0.1685, 0.3344, 0.589], ["Ga", 0.333, 0.6631, 0.5884], ["Ga", 0.3289, 0.1648, 0.5864], ["Ga", 0.5, 0.4994, 0.5906], ["Ga", 0.6625, 0.8309, 0.5887], ["Ga", 0.497, 0.998, 0.5884], ["Ga", 0.6675, 0.3312, 0.5885], ["Ga", 0.8326, 0.6657, 0.5879], ["Ga", 0.8336, 0.1633, 0.5776], ["N", 0.1652, 0.6614, 0.5739], ["N", 0.3312, 0.9979, 0.5742], ["N", 0.1622, 0.1656, 0.5742], ["N", 0.3347, 0.4985, 0.5747], ["N", 0.4967, 0.8321, 0.5747], ["N", 0.4999, 0.3321, 0.5754], ["N", 0.6643, 0.6652, 0.5749], ["N", 0.8262, 0.9933, 0.5724], ["N", 0.6644, 0.1633, 0.5737], ["N", 0.8313, 0.498, 0.5739], ["N", 0.9967, 0.8358, 0.5745], ["N", 0.0015, 0.3319, 0.5738], ["Ga", 0.1673, 0.666, 0.5335], ["Ga", 0.3331, 0.9998, 0.5335], ["Ga", 0.1658, 0.1667, 0.5338], ["Ga", 0.3345, 0.5002, 0.5342], ["Ga", 0.4995, 0.8329, 0.534], ["Ga", 0.5002, 0.3344, 0.5343], ["Ga", 0.6658, 0.6658, 0.5343], ["Ga", 0.8324, 0.9959, 0.532], ["Ga", 0.6635, 0.1664, 0.5325], ["Ga", 0.833, 0.5002, 0.5336], ["Ga", 0.9991, 0.8337, 0.5338], ["Ga", 0.0036, 0.3363, 0.5325], ["N", 0.0, 0.5, 0.52], ["N", 0.1667, 0.8333, 0.52], ["N", 0.0, 0.0, 0.52], ["N", 0.1667, 0.3333, 0.52], ["N", 0.3333, 0.6667, 0.52], ["N", 0.3333, 0.1667, 0.52], ["N", 0.5, 0.5, 0.52], ["N", 0.6667, 0.8333, 0.52], ["N", 0.5, 0.0, 0.52], ["N", 0.6667, 0.3333, 0.52], ["N", 0.8333, 0.6667, 0.52], ["N", 0.8333, 0.1667, 0.52], ["Ga", 0.0, 0.5, 0.479], ["Ga", 0.1667, 0.8333, 0.479], ["Ga", 0.0, 0.0, 0.479], ["Ga", 0.1667, 0.3333, 0.479], ["Ga", 0.3333, 0.6667, 0.479], ["Ga", 0.3333, 0.1667, 0.479], ["Ga", 0.5, 0.5, 0.479], ["Ga", 0.6667, 0.8333, 0.479], ["Ga", 0.5, 0.0, 0.479], ["Ga", 0.6667, 0.3333, 0.479], ["Ga", 0.8333, 0.6667, 0.479], ["Ga", 0.8333, 0.1667, 0.479], ["N", 0.1667, 0.6667, 0.4656], ["N", 0.3333, 1.0, 0.4656], ["N", 0.1667, 0.1667, 0.4656], ["N", 0.3333, 0.5, 0.4656], ["N", 0.5, 0.8333, 0.4656], ["N", 0.5, 0.3333, 0.4656], ["N", 0.6667, 0.6667, 0.4656], ["N", 0.8333, 1.0, 0.4656], ["N", 0.6667, 0.1667, 0.4656], ["N", 0.8333, 0.5, 0.4656], ["N", 0.0, 0.8333, 0.4656], ["N", 1.0, 0.3333, 0.4656], ["Ga", 0.1667, 0.6667, 0.4246], ["Ga", 0.3333, 1.0, 0.4246], ["Ga", 0.1667, 0.1667, 0.4246], ["Ga", 0.3333, 0.5, 0.4246], ["Ga", 0.5, 0.8333, 0.4246], ["Ga", 0.5, 0.3333, 0.4246], ["Ga", 0.6667, 0.6667, 0.4246], ["Ga", 0.8333, 1.0, 0.4246], ["Ga", 0.6667, 0.1667, 0.4246], ["Ga", 0.8333, 0.5, 0.4246], ["Ga", 0.0, 0.8333, 0.4246], ["Ga", 1.0, 0.3333, 0.4246], ["N", 0.0, 0.5, 0.4112], ["N", 0.1667, 0.8333, 0.4112], ["N", 0.0, 0.0, 0.4112], ["N", 0.1667, 0.3333, 0.4112], ["N", 0.3333, 0.6667, 0.4112], ["N", 0.3333, 0.1667, 0.4112], ["N", 0.5, 0.5, 0.4112], ["N", 0.6667, 0.8333, 0.4112], ["N", 0.5, 0.0, 0.4112], ["N", 0.6667, 0.3333, 0.4112], ["N", 0.8333, 0.6667, 0.4112], ["N", 0.8333, 0.1667, 0.4112], ["Ga", 0.0, 0.5, 0.3702], ["Ga", 0.1667, 0.8333, 0.3702], ["Ga", 0.0, 0.0, 0.3702], ["Ga", 0.1667, 0.3333, 0.3702], ["Ga", 0.3333, 0.6667, 0.3702], ["Ga", 0.3333, 0.1667, 0.3702], ["Ga", 0.5, 0.5, 0.3702], ["Ga", 0.6667, 0.8333, 0.3702], ["Ga", 0.5, 0.0, 0.3702], ["Ga", 0.6667, 0.3333, 0.3702], ["Ga", 0.8333, 0.6667, 0.3702], ["Ga", 0.8333, 0.1667, 0.3702], ["N", 0.1667, 0.6667, 0.3568], ["N", 0.3333, 1.0, 0.3568], ["N", 0.1667, 0.1667, 0.3568], ["N", 0.3333, 0.5, 0.3568], ["N", 0.5, 0.8333, 0.3568], ["N", 0.5, 0.3333, 0.3568], ["N", 0.6667, 0.6667, 0.3568], ["N", 0.8333, 1.0, 0.3568], ["N", 0.6667, 0.1667, 0.3568], ["N", 0.8333, 0.5, 0.3568], ["N", 0.0, 0.8333, 0.3568], ["N", 1.0, 0.3333, 0.3568], ["H", 0.3333, 1.0, 0.3354], ["H", 0.1667, 0.1667, 0.3354], ["H", 0.3333, 0.5, 0.3354], ["H", 0.5, 0.8333, 0.3354], ["H", 0.6667, 0.6667, 0.3354], ["H", 0.6667, 0.1667, 0.3354], ["H", 0.8333, 0.5, 0.3354], ["H", 0.0, 0.8333, 0.3354], ["H", 1.0, 0.3333, 0.3354], ["Ga", 0.9993, 0.4942, 0.9995], ["Ga", 0.1727, 0.8399, 0.9991], ["Ga", 0.0004, 0.007, 0.9982], ["Ga", 0.1701, 0.3355, 0.0007], ["Ga", 0.3373, 0.6677, 0.0089], ["Ga", 0.3325, 0.1678, 0.0007], ["Ga", 0.509, 0.5065, 0.9984], ["Ga", 0.6696, 0.8351, 0.9981], ["Ga", 0.4976, 0.0013, 0.9995], ["Ga", 0.6659, 0.3328, 0.0075], ["Ga", 0.8346, 0.6642, 0.9974], ["Ga", 0.8321, 0.1675, 0.0], ["N", 0.1673, 0.6672, 0.0129], ["N", 0.335, 0.0029, 0.0144], ["N", 0.1675, 0.1686, 0.0141], ["N", 0.3408, 0.5022, 0.0143], ["N", 0.5037, 0.8371, 0.0138], ["N", 0.5013, 0.3378, 0.014], ["N", 0.6729, 0.6709, 0.0127], ["N", 0.8316, 0.0008, 0.0133], ["N", 0.6644, 0.1655, 0.0144], ["N", 0.8354, 0.5001, 0.0136], ["N", 0.0012, 0.8344, 0.0117], ["N", 0.0013, 0.332, 0.0142], ["Ga", 0.1646, 0.6672, 0.0548], ["Ga", 0.3334, 0.0004, 0.0544], ["Ga", 0.1658, 0.1659, 0.0543], ["Ga", 0.3343, 0.4977, 0.0553], ["Ga", 0.5035, 0.8364, 0.055], ["Ga", 0.4983, 0.3339, 0.055], ["Ga", 0.6681, 0.6678, 0.0534], ["Ga", 0.8337, 0.9999, 0.0537], ["Ga", 0.6666, 0.1649, 0.0552], ["Ga", 0.8351, 0.5023, 0.0548], ["Ga", 0.9997, 0.8341, 0.053], ["Ga", 1.0, 0.3326, 0.0543], ["N", 0.0, 0.5, 0.0678], ["N", 0.1667, 0.8333, 0.0678], ["N", 0.0, 0.0, 0.0678], ["N", 0.1667, 0.3333, 0.0678], ["N", 0.3333, 0.6667, 0.0678], ["N", 0.3333, 0.1667, 0.0678], ["N", 0.5, 0.5, 0.0678], ["N", 0.6667, 0.8333, 0.0678], ["N", 0.5, 0.0, 0.0678], ["N", 0.6667, 0.3333, 0.0678], ["N", 0.8333, 0.6667, 0.0678], ["N", 0.8333, 0.1667, 0.0678], ["Ga", 0.0, 0.5, 0.1088], ["Ga", 0.1667, 0.8333, 0.1088], ["Ga", 0.0, 0.0, 0.1088], ["Ga", 0.1667, 0.3333, 0.1088], ["Ga", 0.3333, 0.6667, 0.1088], ["Ga", 0.3333, 0.1667, 0.1088], ["Ga", 0.5, 0.5, 0.1088], ["Ga", 0.6667, 0.8333, 0.1088], ["Ga", 0.5, 0.0, 0.1088], ["Ga", 0.6667, 0.3333, 0.1088], ["Ga", 0.8333, 0.6667, 0.1088], ["Ga", 0.8333, 0.1667, 0.1088], ["N", 0.1667, 0.6667, 0.1222], ["N", 0.3333, 1.0, 0.1222], ["N", 0.1667, 0.1667, 0.1222], ["N", 0.3333, 0.5, 0.1222], ["N", 0.5, 0.8333, 0.1222], ["N", 0.5, 0.3333, 0.1222], ["N", 0.6667, 0.6667, 0.1222], ["N", 0.8333, 1.0, 0.1222], ["N", 0.6667, 0.1667, 0.1222], ["N", 0.8333, 0.5, 0.1222], ["N", 0.0, 0.8333, 0.1222], ["N", 1.0, 0.3333, 0.1222], ["Ga", 0.1667, 0.6667, 0.1632], ["Ga", 0.3333, 1.0, 0.1632], ["Ga", 0.1667, 0.1667, 0.1632], ["Ga", 0.3333, 0.5, 0.1632], ["Ga", 0.5, 0.8333, 0.1632], ["Ga", 0.5, 0.3333, 0.1632], ["Ga", 0.6667, 0.6667, 0.1632], ["Ga", 0.8333, 1.0, 0.1632], ["Ga", 0.6667, 0.1667, 0.1632], ["Ga", 0.8333, 0.5, 0.1632], ["Ga", 0.0, 0.8333, 0.1632], ["Ga", 1.0, 0.3333, 0.1632], ["N", 0.0, 0.5, 0.1767], ["N", 0.1667, 0.8333, 0.1767], ["N", 0.0, 0.0, 0.1767], ["N", 0.1667, 0.3333, 0.1767], ["N", 0.3333, 0.6667, 0.1767], ["N", 0.3333, 0.1667, 0.1767], ["N", 0.5, 0.5, 0.1767], ["N", 0.6667, 0.8333, 0.1767], ["N", 0.5, 0.0, 0.1767], ["N", 0.6667, 0.3333, 0.1767], ["N", 0.8333, 0.6667, 0.1767], ["N", 0.8333, 0.1667, 0.1767], ["Ga", 0.0, 0.5, 0.2177], ["Ga", 0.1667, 0.8333, 0.2177], ["Ga", 0.0, 0.0, 0.2177], ["Ga", 0.1667, 0.3333, 0.2177], ["Ga", 0.3333, 0.6667, 0.2177], ["Ga", 0.3333, 0.1667, 0.2177], ["Ga", 0.5, 0.5, 0.2177], ["Ga", 0.6667, 0.8333, 0.2177], ["Ga", 0.5, 0.0, 0.2177], ["Ga", 0.6667, 0.3333, 0.2177], ["Ga", 0.8333, 0.6667, 0.2177], ["Ga", 0.8333, 0.1667, 0.2177], ["N", 0.1667, 0.6667, 0.2311], ["N", 0.3333, 1.0, 0.2311], ["N", 0.1667, 0.1667, 0.2311], ["N", 0.3333, 0.5, 0.2311], ["N", 0.5, 0.8333, 0.2311], ["N", 0.5, 0.3333, 0.2311], ["N", 0.6667, 0.6667, 0.2311], ["N", 0.8333, 1.0, 0.2311], ["N", 0.6667, 0.1667, 0.2311], ["N", 0.8333, 0.5, 0.2311], ["N", 0.0, 0.8333, 0.2311], ["N", 1.0, 0.3333, 0.2311], ["H", 0.3333, 1.0, 0.2524], ["H", 0.1667, 0.1667, 0.2524], ["H", 0.3333, 0.5, 0.2524], ["H", 0.5, 0.8333, 0.2524], ["H", 0.6667, 0.6667, 0.2524], ["H", 0.6667, 0.1667, 0.2524], ["H", 0.8333, 0.5, 0.2524], ["H", 0.0, 0.8333, 0.2524], ["H", 1.0, 0.3333, 0.2524], ["O", 0.2352, 0.331, 0.8548], ["O", 0.9995, 0.1244, 0.803], ["O", 0.3012, 0.3029, 0.6785], ["Tm", 0.1446, 0.1547, 0.6472], ["O", 0.7492, 0.7903, 0.7954], ["O", 0.8283, 0.6545, 0.6257], ["O", 0.8605, 0.7065, 0.8485], ["O", 0.7827, 0.4116, 0.8197], ["O", 0.6803, 0.3094, 0.626], ["O", 0.1693, 0.2666, 0.909], ["Tm", 0.2397, 0.1601, 0.8777], ["Tm", 0.6609, 0.8422, 0.7091], ["O", 0.1658, 0.0066, 0.6759], ["O", 0.6263, 0.1209, 0.8501], ["Tm", 0.9032, 0.9188, 0.8239], ["Tm", 0.5636, 0.9251, 0.8664], ["Sr", 0.8113, 0.1995, 0.8176], ["Sr", 0.7827, 0.1637, 0.6467], ["O", 0.1812, 0.343, 0.6272], ["Tm", 0.0036, 0.4856, 0.7067], ["O", 0.3074, 0.1499, 0.625], ["O", 0.9392, 0.3409, 0.7413], ["Sr", 0.902, 0.4921, 0.7739], ["O", 0.4189, 0.2388, 0.9085], ["Tm", 0.2615, 0.1546, 0.7133], ["Tm", 0.3334, 0.4911, 0.6576], ["O", 0.7544, 0.9926, 0.741], ["O", 0.3999, 0.4317, 0.7955], ["O", 0.1302, 0.4644, 0.8064], ["Tm", 0.0448, 0.8073, 0.8773], ["O", 0.0031, 0.4843, 0.962], ["O", 0.0347, 0.6897, 0.9144], ["Tm", 0.1977, 0.3189, 0.8125], ["O", 0.8479, 0.7915, 0.9094], ["O", 0.7595, 0.9551, 0.8479], ["Tm", 0.6911, 0.6852, 0.652], ["O", 0.4735, 0.2201, 0.7176], ["O", 0.5166, 0.0348, 0.9042], ["O", 0.3159, 0.8274, 0.672], ["Tm", 0.3507, 0.3507, 0.9377], ["O", 0.6301, 0.8483, 0.9026], ["Sr", 0.2148, 0.6547, 0.9382], ["O", 0.339, 0.6582, 0.6273], ["Tm", 0.0198, 0.8118, 0.6985], ["O", 0.6111, 0.1036, 0.7883], ["Tm", 0.0038, 0.2651, 0.937], ["Tm", 0.2055, 0.6813, 0.8157], ["Sr", 0.3156, 0.5344, 0.7572], ["O", 0.9887, 0.4782, 0.6252], ["O", 0.8257, 0.3347, 0.6825], ["Tm", 0.8792, 0.527, 0.8539], ["O", 0.6725, 0.5071, 0.6745], ["O", 0.1928, 0.8511, 0.9609], ["Sr", 0.9937, 0.1535, 0.752], ["O", 0.8151, 0.7897, 0.6963], ["O", 0.3965, 0.553, 0.9129], ["Tm", 0.0083, 0.8491, 0.941], ["O", 0.0209, 0.671, 0.7326], ["O", 0.05, 0.4433, 0.9103], ["O", 0.1927, 0.362, 0.9635], ["O", 0.2544, 0.2902, 0.7435], ["O", 0.1746, 0.9727, 0.908], ["Tm", 0.3604, 0.0456, 0.9341], ["Sr", 0.6899, 0.1709, 0.7227], ["Tm", 0.1881, 0.8451, 0.7622], ["O", 0.5174, 0.6785, 0.6767], ["Tm", 0.6591, 0.0081, 0.9351], ["O", 0.1559, 0.808, 0.6237], ["O", 0.8462, 0.12, 0.9093], ["O", 0.3077, 0.0323, 0.7861], ["Tm", 0.8544, 0.9629, 0.8877], ["O", 0.6466, 0.8302, 0.9601], ["Sr", 0.644, 0.5524, 0.8103], ["O", 0.3983, 0.1622, 0.8505], ["Sr", 0.4527, 0.2666, 0.7696], ["O", 0.7566, 0.4192, 0.8907], ["Sr", 0.5822, 0.867, 0.7788], ["O", 0.5058, 0.503, 0.6292], ["O", 0.175, 0.5096, 0.6818], ["Tm", 0.8285, 0.4884, 0.651], ["O", 0.3137, 0.7498, 0.7741], ["Tm", 0.8823, 0.5031, 0.9281], ["O", 0.8421, 0.6457, 0.9592], ["O", 0.9623, 0.0379, 0.6247], ["Sr", 0.5033, 0.2949, 0.6576], ["Sr", 0.8269, 0.752, 0.7532], ["O", 0.6489, 0.9962, 0.6825], ["O", 0.999, 0.6356, 0.676], ["Tm", 0.5681, 0.2246, 0.8801], ["Tm", 0.2169, 0.4492, 0.8866], ["O", 0.099, 0.9573, 0.7343], ["O", 0.4086, 0.8445, 0.834], ["O", 0.5543, 0.6869, 0.7406], ["O", 0.0385, 0.994, 0.8621], ["Tm", 0.6274, 0.686, 0.9283], ["O", 0.5258, 0.5154, 0.9605], ["O", 0.4936, 0.9995, 0.9618], ["O", 0.102, 0.6655, 0.856], ["O", 0.8129, 0.1748, 0.9627], ["Tm", 0.5006, 0.8425, 0.6534], ["Tm", 0.1578, 0.641, 0.6496], ["Tm", 0.4477, 0.0472, 0.8181], ["O", 0.6903, 0.5008, 0.7617], ["O", 0.3495, 0.1856, 0.9634], ["O", 0.6607, 0.8392, 0.6267], ["Tm", 0.2979, 0.9686, 0.6468], ["Sr", 0.5635, 0.4883, 0.7179], ["O", 0.4973, 0.0064, 0.6271], ["O", 0.0586, 0.7253, 0.7947], ["O", 0.9982, 0.0187, 0.9606]]}, "definitions": "The barrier for holes is the channel's valence edge less the insulator's, and that for electrons is the insulator's conduction edge less the channel's. By our own rule, the glass's valence edge passes over one filled level for every 20 anions, which in oxides usually puts it 0.2 to 0.7 eV under the highest, and with nitrogen can put it further. Its conduction edge passes over up to as many empty levels that are spread over fewer than ten atoms.", "notes_on_the_results": {"known_limit": "Against 12 measured cases on GaN and SiC, ten of this method's conduction edges were within about 0.8 eV, as often high as low. MgO's was about 3 eV too low, and that of an oxide of Al and Ti 1.5 eV too high. So a change in the barrier for electrons between insulators was no better than predicting none. Where our DFT code holds a lanthanide's 4f shell in the core, it uses pslibrary's PAW files with an added f projector. That projector was set by agreement with VASP, so a repeat in VASP isn't wholly independent. "}, "run_times": ["r²SCAN and HSE06 on the channel's crystal in our DFT code (4 atoms): 11 s on 16 vCPUs (Intel Xeon).", "melt, quench and vibrations of the glass with PET-MAD, 6 runs (101 atoms): 1,858 to 2,205 s each on 4 vCPUs (AMD EPYC).", "r²SCAN relaxation of the glass in our DFT code, 6 runs (101 atoms): 130 to 742 s each on 16 vCPUs (AMD EPYC, Intel Xeon).", "levels of the glass in our DFT code, once with HSE06 and twice with dielectric-dependent PBE0, 6 runs (101 atoms): 236 to 403 s each on 16 vCPUs (AMD EPYC, Intel Xeon).", "melt and quench of the insulator on the channel with PET-MAD, 10 runs (278 atoms): 1,214 to 5,338 s each on 16 vCPUs (AMD EPYC, Intel Xeon).", "r²SCAN relaxation of the stack in our DFT code, 10 runs (368 atoms): 481 to 932 s each on 16 vCPUs (AMD EPYC, Intel Xeon)."]}